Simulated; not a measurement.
{"title": "Selective deposition: Ru(EtCp)₂ [bis(ethylcyclopentadienyl)ruthenium] on a layer of the inhibitor SiMe₂(C₂H₄CF₃)(NMe₂) [(dimethylamino)dimethyl(3,3,3-trifluoropropyl)silane] on amorphous SiO₂ with 4.1 OH per nm²", "layer": {"each_molecule_binds_by": "SiMe₂(C₂H₄CF₃)(NMe₂) + H* → SiC₅H₁₀F₃* + C₂H₇N", "molecules_in_the_full_cell": 3, "molecules_per_nm2": 2.1, "note": "The layer is taken as given here, whether or not it would form and last at a process's temperature."}, "notation": "A star marks what is bound to the surface, and an inhibitor's group is written as its formula in square brackets.", "series": [{"series": "Selective deposition: Ru(EtCp)₂ [bis(ethylcyclopentadienyl)ruthenium] on a layer of SiMe₂(C₂H₄CF₃)(NMe₂) [(dimethylamino)dimethyl(3,3,3-trifluoropropyl)silane] on each surface", "what_changes": "the surface"}, {"series": "Selective deposition: each precursor on a layer of SiMe₂(C₂H₄CF₃)(NMe₂) [(dimethylamino)dimethyl(3,3,3-trifluoropropyl)silane] on amorphous SiO₂ with 4.1 OH per nm²", "what_changes": "the precursor"}, {"series": "Selective deposition: Ru(EtCp)₂ [bis(ethylcyclopentadienyl)ruthenium] on a layer of each inhibitor on amorphous SiO₂ with 4.1 OH per nm²", "what_changes": "the inhibitor"}], "method": {"slab": "The slab was cut from a glass that the learned potential PET-MAD-S 1.6 quenched from the melt, and that r²SCAN+rVV10 relaxed to zero stress. Its lower part is held, and the cut bonds there are capped with H or OH. That potential chose which silanols to condense, and annealed the top, and r²SCAN+rVV10 then chose among several forms. Learned potentials proposed the layer's packing. For this record DFT relaxed all but the 34 held atoms of the slab's 155 (Si₃₂C₁₅H₃₉O₆₀F₉), in a periodic cell of 12.05 by 12.04 Å at 91° (1.45 nm²) that is 32.5 Å high. Those atoms and that height are the full layer's.", "dft": "Plane-wave PAW DFT in our DFT code, with a cutoff of 570 eV (around which the plane waves fade out), the Γ point alone, Gaussian smearing of 0.01 eV and a dipole correction. Each gas is one molecule in a box, at the same cutoff. Structures were converged on r²SCAN+rVV10's own forces, to 0.05 eV/Å, or at worst 0.1, unless a doubt says otherwise, by our optimiser, in which a learned potential only chooses the next point. Each energy is then a single point with a search for lower electronic states, magnetic ones included. The values in HSE06-D3(BJ), optB88-vdW, rev-vdW-DF2 and ωB97M-V are such single points on r²SCAN+rVV10's structures, and not those methods' own minima or saddles. VASP 6.6.1 repeated r²SCAN+rVV10's single points, with its own PAW datasets and a cutoff of 600 eV.", "search": "The structures were proposed by the potential PET-MAD (PET-MAD-S 1.6, learned from r²SCAN without spin), with D3(BJ) added. For binding, the whole precursor was dropped on the layer from up to 32 starts, and the lowest were briefly annealed with the layer. A reaction's own start counts as bound too, unless the potential's way in to it has a hump that would hinder it. A lower start behind such a hump is noted, or listed as a reaction if it binds by over 1.8 eV. Each search's energies count from the lowest, in DFT, of a few forms of the layer alone, among them any lower one that it had itself made. These reactions were searched, unless a note says otherwise: up to three sorts with the face itself, at the roomiest places that the layer leaves, and the likeliest of a few sorts of attack on the inhibitor. For each, the precursor was lowered into the layer from up to 32 starts, held with its bonds half made, and annealed. The lowest structures were climbed to saddles, or scanned along those bonds. Where the top was low, the precursor was also drawn back out by stages, to look for a higher point on its way in. DFT then converged the best path's top and its products, but didn't follow the path between them. A saddle has a negative curvature in DFT along the reacting bonds, and may have soft unstable motions besides. Where none was reached, the top is a structure that springs held, without the springs' energy, which can lie above or below the true saddle. Where the way in has a top too, the values are for the one whose free energy at 500 K is estimated to be higher, and each rate takes whichever is higher by its own method and temperature. A second learned potential also annealed some of the best structures, and its structure is used where DFT found that clearly lower. A lower pose or path, or another reaction altogether, may exist.", "warnings": "The optimiser's points go through the program's interface for dynamics, which can warn of a trajectory's energy whenever the search jumps to an unrelated structure. A real change of electronic state at a given structure shows against its single point, and is then listed as a doubt.", "states": "All of these are r²SCAN+rVV10's, unless a key names another method. An atom's number is its place in the cell, and a bonded neighbour is any atom within about 1.3 times the sum of the covalent radii, which at a saddle can be a mere contact. Energies count from the surface before the step, with any arriving gas far away. A slab's gap and edges are those of the whole thin slab at its k-points, surface states and underside included, so they aren't the material's own. The dipole is the whole cell's, and is positive where its positive end is on top. The room above a site is the mean distance to the inhibitors' nearest heavy atom from points 1.5, 3 and 4.5 Å above it, each counted up to 6 Å. Positions are those of the precursor and the atoms that hold it, with the vacuum along +z.", "rates": "Rates are by transition-state theory, from each named method's energies on r²SCAN+rVV10's structures, with a value for each temperature. The spread is the range of the methods' logarithms. rev-vdW-DF2 and optB88-vdW are close kin, so their agreement shows little. Gases are ideal, with their translation, rigid rotation, symmetry number and spin. Estimated vibrations come from a rule of ours, which turns a gas's rigid motions into soft vibrations and is fitted to calculated ones, so their prefactors are only typical ones. On 919 calculated states, most of them outside that fit, it misses the free energy's thermal part by 12% on average (about 13-fold in a rate at 280 °C), and by far more with bulky ligands, so it's shifted to match a like calculated state where there is one. For a bulky precursor that is bonded or reacting on an insulator's layer, that shift instead comes from fits of ours to how tightly its structure is held, made on about 4,000 calculated states. With each face left out in turn, they miss those states' thermal part by 5% on average (about threefold in a rate at 250 °C). They're less sure in the most crowded states, and at a top that is no saddle. Every site is taken to cover 0.2 nm², to match the calculated one, to ignore its neighbours and to trap each molecule that strikes it while it's empty. Desorption follows from that by detailed balance. “At once” marks a constant over kT/h, about 10¹³ s⁻¹, where this theory fails and no spread is given. A reaction's rate is how fast an unreacted site is converted for good, if that were its only reaction. A product can fall back until its by-product leaves, or until a further step uses it up, which is assumed to take a second. Only the time that a site spends unreacted is counted, so a rate can exceed that step's. The rate includes the wait for a molecule, so it can't exceed the collisions, and methods that all reach that limit may still differ on the barrier. Tunnelling, other conformers and a weakly bound molecule's free gliding are left out, so the spread isn't the whole error. These are single steps on an ideal face, and not rates of growth."}, "known_errors": ["A second check judged r²SCAN+rVV10's mean errors by pass marks that we fixed beforehand. Its measurements are mostly of small molecules, and its desorptions mostly of weakly bound ones, near 200 K. The 55 free-energy barriers to desorption from metals were 22% off, mostly too high, which passes, but is no better than guessing one value for all (rev-vdW-DF2 was 30% off, mostly too low, and misses). Without Au and Ag r²SCAN+rVV10's error is 32%, which would miss. The 31 on bare oxides and graphite were 18% off, which passes (rev-vdW-DF2 was 29% off, and misses). The 20 prefactors of desorption were 1.5 decades off, mostly too high, which only just passes, but is no better than guessing one value for all. The 16 free-energy barriers to a first reaction on metals were 26% off, mostly too low, which misses (rev-vdW-DF2 was 26% off, mostly too low, and misses). The 14 free-energy barriers to a layer's decomposition on metals were 51% off, mostly too high, which misses, and is no better than guessing one value for all (rev-vdW-DF2 was 50% off, and misses). The worst was four times too high, in a perfect layer that left its fragments no free site, and 3 more layers gave no value. The 10 chances that a precursor reacts at a collision were 4.2 decades off, too high in 8, which misses, and is no better than guessing one value for all (rev-vdW-DF2 was 4.0 decades off, too high in 8, and misses). About half of those references are our estimates from the dose that saturates a face, whereas the calculation is for its best site. The 12 chances that H₂ or CH₄ reacts at a collision with a metal were 1.6 decades off, too high in 12, which passes (rev-vdW-DF2 was 1.0 decades off, too high in 10, and passes). The 43 full layers' densities were 27% off, which misses. On metals the outcome was right for 42 of 43 molecules that react on heating, and 18 of 27 that leave whole, which misses. Another 5 of its slowest cases hadn't ended. No rate was checked for a precursor of Mo, Ru or Hf, on a native oxide, or for any precursor on a layer.", "The layer is one packing in a small periodic cell, on an ideal slab, and a missing molecule repeats in every cell. A real layer has a range of gaps, and boundaries and dirt, and can spread aside to make room. A co-reactant can also change it, as by hydrolysing a silane's remaining ligands. So these numbers don't say whether a real film grows. No barrier in a layer has been checked against a measurement.", "Forty cases on layers were searched again, from another seed and with twice the effort. In r²SCAN+rVV10, 76 bound states moved by 0.06 eV on average (5% of the binding), and three were lower by 0.2 to 0.9 eV. 126 reactions' tops moved by 0.15 eV (13% of their mean distance from the gas's level): 12 were lower by 0.2 to 1.3 eV, and 14 higher by 0.2 to 1.0. Both searches share their potentials and their rules for sites, and can miss the same path.", "Outside the rates, energies are electronic ones, extrapolated to no smearing, with no zero-point, thermal or entropy terms and no spin–orbit coupling. They hold for this slab and coverage, and the slab's size wasn't varied for this case.", "These are calculated steps on ideal slabs, and no forecast of whether or where a film grows, even where the methods agree. A rule that we built on such steps called 22 of 50 published cases of selective deposition rightly (44%), where always saying “no selectivity” gets 25.", "The SiO₂ slab isn't in its lowest form. The values here count from the slab as it was prepared, unless they say otherwise."], "doubts": ["This is one patch of 1.5 nm² of one glass, whose sites differ from each other and from other patches'. It has strained small rings, and hollows about 5 Å deep."], "on_the_full_layer": {"the_layer_alone": {"room_above_the_roomiest_site_Å": 2.8, "gap_eV": {"r²SCAN+rVV10": 5.73, "HSE06-D3(BJ)": 6.66}, "band_edges_from_the_vacuum_eV": {"r²SCAN+rVV10": {"highest_filled": -7.45, "lowest_empty": -1.72}, "HSE06-D3(BJ)": {"highest_filled": -8.12, "lowest_empty": -1.46}}, "dipole_e_Å": -0.35}, "binding": {"value": {"quantity": "adsorption energy of the whole precursor, which is negative where it binds", "eV": {"r²SCAN+rVV10": -0.81, "HSE06-D3(BJ)": -0.73, "optB88-vdW": -1.09, "rev-vdW-DF2": -0.68, "ωB97M-V": -0.94, "r²SCAN+rVV10 in VASP": -0.83}, "agreement": "The slab's 5 methods with dispersion agree on the sign, and span 0.41 eV, or 51% of r²SCAN+rVV10's value."}, "shortest_distances_Å": {"its H to an inhibitor's F": 2.42}, "height_of_its_Ru_above_the_undisturbed_layer's_highest_heavy_atom_Å": -0.6, "bader_charge_of_the_bound_molecule_e": 0.04}, "reactions": [{"sort": "exchange of its EtCp with the face's O–H", "equation": "O–H* + Ru(EtCp)₂ → O–Ru(EtCp)* + EtCpH"}, {"sort": "an attack across the Si–O bond that anchors the inhibitor", "equation": "O–[C₅H₁₀F₃Si]* + Ru(EtCp)₂ → O–Ru(EtCp)* + [C₅H₁₀F₃Si]EtCp", "outcome": "DFT converged a saddle, which in the learned potential leads from the whole precursor to the products.", "doubts": ["Its way in between the inhibitors wasn't followed all the way from the gas, and may have a higher point."], "values": [{"quantity": "energy of the saddle, from the layer and the gas apart", "eV": {"r²SCAN+rVV10": 2.74, "HSE06-D3(BJ)": 2.9, "optB88-vdW": 2.32, "rev-vdW-DF2": 2.71, "ωB97M-V": 2.68, "r²SCAN+rVV10 in VASP": 2.72}, "agreement": "The slab's 5 methods with dispersion agree on the sign, and span 0.58 eV, or 21% of r²SCAN+rVV10's value."}, {"quantity": "barrier, from the bound precursor to the saddle", "eV": {"r²SCAN+rVV10": 3.55, "HSE06-D3(BJ)": 3.63, "optB88-vdW": 3.41, "rev-vdW-DF2": 3.39, "ωB97M-V": 3.62, "r²SCAN+rVV10 in VASP": 3.55}, "agreement": "The slab's 5 methods with dispersion span 0.24 eV, or 7% of r²SCAN+rVV10's value."}, {"quantity": "reaction energy with all the products on the surface, from the layer and the gas apart", "eV": {"r²SCAN+rVV10": 2.45, "HSE06-D3(BJ)": 2.78, "optB88-vdW": 2.02, "rev-vdW-DF2": 2.5, "ωB97M-V": 2.45, "r²SCAN+rVV10 in VASP": 2.42}, "agreement": "The slab's 5 methods with dispersion agree on the sign, and span 0.76 eV, or 31% of r²SCAN+rVV10's value."}, {"quantity": "reaction energy with its last product in the gas, from the layer and the gas apart", "eV": {"r²SCAN+rVV10": 3.79, "HSE06-D3(BJ)": 3.77, "optB88-vdW": 3.67, "rev-vdW-DF2": 3.61, "ωB97M-V": 3.92, "r²SCAN+rVV10 in VASP": 3.79}, "agreement": "The slab's 5 methods with dispersion agree on the sign, and span 0.31 eV, or 8% of r²SCAN+rVV10's value."}], "states": [{"state": "the reaction's top", "energy_eV": 2.74, "lengths_Å": {"Si137–C157": 2.05, "Ru156–O98": 3.17, "Si137–O98": 2.55, "Ru156–C157": 2.3, "Ru156–C158": 2.16, "Ru156–C161": 2.16, "Ru156–C162": 2.21, "Ru156–C163": 2.21}, "height_of_its_Ru_above_the_undisturbed_layer's_highest_heavy_atom_Å": -1.8, "bonded_neighbours_Å": {"O98": "Si79 1.55", "Si137": "C142 1.86, C138 1.87, C151 1.93, C157 2.05", "Ru156": "10 C at 2.13 to 2.30", "C157": "H164 1.10, C163 1.48, C158 1.51, Si137 2.05, Ru156 2.30"}, "bader_charges_e": {"O98": -1.6, "Si137": 2.87, "Ru156": 0.76, "C157": -0.61}, "gap_eV": {"r²SCAN+rVV10": 2.29, "HSE06-D3(BJ)": 3.39}, "dipole_e_Å": 0.12}, {"state": "the products on the surface", "energy_eV": 2.45, "lengths_Å": {"Si137–C157": 1.9, "Ru156–O98": 2.24, "Si137–O98": 2.95, "Ru156–C157": 2.77, "Ru156–C158": 2.23, "Ru156–C161": 2.13, "Ru156–C162": 2.22, "Ru156–C163": 2.38}, "height_of_its_Ru_above_the_undisturbed_layer's_highest_heavy_atom_Å": -2.4, "bonded_neighbours_Å": {"O98": "Si79 1.57, Ru156 2.24", "Si137": "C138 1.86, C142 1.87, C157 1.90, C151 1.91"}, "bader_charges_e": {"O98": -1.51, "Si137": 2.92, "Ru156": 0.87, "C157": -0.61}, "gap_eV": {"r²SCAN+rVV10": 2.19, "HSE06-D3(BJ)": 3.3}, "dipole_e_Å": -0.2}, {"state": "the surface without what leaves", "energy_eV": 3.79, "lengths_Å": {"Ru156–O98": 1.94}, "height_of_its_Ru_above_the_undisturbed_layer's_highest_heavy_atom_Å": -3.1, "bonded_neighbours_Å": {"O98": "Si79 1.60, Ru156 1.94"}, "bader_charges_e": {"O98": -1.45, "Ru156": 0.75}, "gap_eV": {"r²SCAN+rVV10": 2.55, "HSE06-D3(BJ)": 3.84}, "dipole_e_Å": -0.32}]}], "rates": {"celsius": [150, 250, 350], "gas_pressure_Pa": 10, "log10_collisions_with_a_site_per_second": [4.2, 4.1, 4.1], "the_whole_molecule": {"vibrations": "estimated", "entropy_of_adsorption_J_per_mol_K_at_250_C_and_1_bar": -198, "desorption": {"log10_prefactor_per_second_at_250_C": 18.2, "arrhenius_activation_energy_eV_at_250_C": {"r²SCAN+rVV10": 0.7, "rev-vdW-DF2": 0.57, "optB88-vdW": 0.98, "HSE06-D3(BJ)": 0.62, "ωB97M-V": 0.82}, "log10_rate_constant_per_second": {"r²SCAN+rVV10": [9.9, 11.5, 12.6], "rev-vdW-DF2": [11.5, 12.8, "at once"], "optB88-vdW": [6.5, 8.8, 10.3], "HSE06-D3(BJ)": [10.9, 12.3, "at once"], "ωB97M-V": [8.4, 10.3, 11.6], "spread": [5.0, 4.0, null]}}, "log10_share_of_sites_taken_if_it_did_not_react": {"r²SCAN+rVV10": [-5.7, -7.4, -8.5], "rev-vdW-DF2": [-7.3, -8.7, -9.6], "optB88-vdW": [-2.4, -4.7, -6.2], "HSE06-D3(BJ)": [-6.7, -8.2, -9.1], "ωB97M-V": [-4.2, -6.2, -7.5], "spread": [4.9, 4.0, 3.4]}}, "reactions": [{"equation": "O–H* + Ru(EtCp)₂ → O–Ru(EtCp)* + EtCpH"}, {"equation": "O–[C₅H₁₀F₃Si]* + Ru(EtCp)₂ → O–Ru(EtCp)* + [C₅H₁₀F₃Si]EtCp, where the inhibitor's group is in square brackets", "vibrations": "estimated", "over_its_transition_state_from_the_bound_molecule": {"log10_prefactor_per_second_at_250_C": 12.3, "log10_rate_constant_per_second": {"r²SCAN+rVV10": [-29.6, -21.6, -16.1], "rev-vdW-DF2": [-27.7, -20.0, -14.8], "optB88-vdW": [-27.9, -20.3, -15.0], "HSE06-D3(BJ)": [-30.6, -22.4, -16.8], "ωB97M-V": [-30.5, -22.3, -16.7], "spread": [2.9, 2.4, 2.0]}}, "log10_rate_per_site_per_second_if_it_were_the_only_reaction": {"r²SCAN+rVV10": [-40.6, -32.0, -26.2], "rev-vdW-DF2": [-38.4, -30.3, -24.9], "optB88-vdW": [-39.1, -30.8, -25.2], "HSE06-D3(BJ)": [-40.4, -31.8, -26.3], "ωB97M-V": [-42.1, -33.2, -27.2], "spread": [3.7, 2.9, 2.3]}}]}}, "run_times": ["annealing of the layer with the learned potential PET-MAD and D3(BJ), 2 runs (137 to 155 atoms): 988 to 996 s each on 16 vCPUs (AMD EPYC).", "search for the precursor's poses on the layer with the learned potential PET-MAD and D3(BJ), 2 runs (170 to 188 atoms): 905 to 1,040 s each on 16 vCPUs (AMD EPYC).", "search for the precursor's reaction in the layer with the learned potential PET-MAD and D3(BJ), 4 runs (170 to 188 atoms): 2,939 to 4,388 s each on 16 vCPUs (AMD EPYC, Intel Xeon).", "r²SCAN+rVV10 relaxation of a molecule in our DFT code, with the learned potential PET-MAD choosing the steps, 3 runs (33 to 35 atoms): 69 to 140 s each on 16 vCPUs (AMD EPYC).", "r²SCAN+rVV10 single point of a molecule in our DFT code, with a search for lower electronic states, 3 runs (33 to 35 atoms): 42 to 221 s each on 16 vCPUs (AMD EPYC, Intel Xeon).", "r²SCAN+rVV10 relaxation in our DFT code, with the learned potential PET-MAD choosing the steps, 26 runs (135 to 188 atoms): 32 to 231 s each on 16 vCPUs (AMD EPYC, Intel Xeon).", "anneals by molecular dynamics, and relaxations with a learned potential, and not DFT, 6 runs (170 to 188 atoms): 143 to 168 s each on one shared H100.", "r²SCAN+rVV10 single point in our DFT code, with a search for lower electronic states, 17 runs (135 to 188 atoms): 76 to 666 s each on 16 vCPUs (AMD EPYC, Intel Xeon).", "r²SCAN+rVV10 search for a saddle in our DFT code, with the learned potential PET-MAD choosing the steps, 8 runs (170 to 188 atoms): 247 to 1,234 s each on 16 vCPUs (AMD EPYC, Intel Xeon).", "r²SCAN+rVV10 relaxation of a molecule in our DFT code, with the learned potential PET-MAD choosing the steps (17 atoms): 28 s on 8 vCPUs (AMD EPYC).", "r²SCAN+rVV10 single point of a molecule in our DFT code, with a search for lower electronic states (17 atoms): 52 s on 8 vCPUs (AMD EPYC).", "rev-vdW-DF2 single point in our DFT code, with a search for lower electronic states, 3 runs (137 to 155 atoms): 62 to 120 s each on 16 vCPUs (AMD EPYC, Intel Xeon).", "optB88-vdW single point in our DFT code, with a search for lower electronic states, 3 runs (137 to 155 atoms): 51 to 399 s each on 16 vCPUs (AMD EPYC, Intel Xeon).", "HSE06-D3(BJ) single point in our DFT code, with a search for lower electronic states, 3 runs (137 to 155 atoms): 349 to 611 s each on 16 vCPUs (Intel Xeon).", "ωB97M-V single point in our DFT code, with a search for lower electronic states, 3 runs (137 to 155 atoms): 536 to 1,160 s each on 16 vCPUs (AMD EPYC, Intel Xeon).", "rev-vdW-DF2 single point of a molecule in our DFT code, with a search for lower electronic states, 3 runs (33 to 35 atoms): 28 to 93 s each on 16 vCPUs (AMD EPYC, Intel Xeon).", "optB88-vdW single point of a molecule in our DFT code, with a search for lower electronic states, 3 runs (33 to 35 atoms): 45 to 56 s each on 16 vCPUs (AMD EPYC, Intel Xeon).", "HSE06-D3(BJ) single point of a molecule in our DFT code, with a search for lower electronic states (33 atoms): 14 s on one H100.", "ωB97M-V single point of a molecule in our DFT code, with a search for lower electronic states, 3 runs (33 to 35 atoms): 135 to 318 s each on 16 vCPUs (AMD EPYC, Intel Xeon).", "rev-vdW-DF2 single point of a molecule in our DFT code, with a search for lower electronic states (17 atoms): 42 s on 8 vCPUs (Intel Xeon).", "optB88-vdW single point of a molecule in our DFT code, with a search for lower electronic states (17 atoms): 43 s on 8 vCPUs (Intel Xeon).", "HSE06-D3(BJ) single point of a molecule in our DFT code, with a search for lower electronic states (17 atoms): 54 s on 8 vCPUs (Intel Xeon).", "ωB97M-V single point of a molecule in our DFT code, with a search for lower electronic states (17 atoms): 148 s on 8 vCPUs (Intel Xeon).", "HSE06-D3(BJ) single point of a molecule in our DFT code, with a search for lower electronic states, 2 runs (35 atoms): 79 to 158 s each on 16 vCPUs (AMD EPYC, Intel Xeon).", "rev-vdW-DF2 single points on 7 structures in our DFT code, with a search for lower electronic states, 2 runs (170 to 188 atoms): 1,263 to 1,531 s each on 16 vCPUs (Intel Xeon).", "optB88-vdW single points on 7 structures in our DFT code, with a search for lower electronic states, 2 runs (170 to 188 atoms): 350 to 1,439 s each on 16 vCPUs (AMD EPYC, Intel Xeon).", "HSE06-D3(BJ) single points on 7 structures in our DFT code, with a search for lower electronic states, 2 runs (170 to 188 atoms): 3,627 to 4,512 s each on 16 vCPUs (Intel Xeon).", "a run of our DFT code that needed more memory, 2 runs (153 to 188 atoms): 6,776 to 11,404 s each on 16 vCPUs (Intel Xeon).", "ωB97M-V single points on 7 structures in our DFT code, with a search for lower electronic states, 2 runs (170 to 188 atoms): 5,712 to 6,710 s each on 32 vCPUs (AMD EPYC)."]}